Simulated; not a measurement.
{"formula": "SrYAuTe2Se", "space_group": "Cmcm", "property": "band gap under pressure", "method": {"name": "r²SCAN+rVV10, from cells of slightly less and more volume with the shape and atoms relaxed, at 0 K", "program": "dft", "known_error": "In our tests of r²SCAN on nine mostly stiff crystals without moments, the gap's dE/d ln V was on average 1.0 eV from the measured one and its dE/dP 7 meV per GPa, though a soft crystal's error per GPa can be many times that."}, "notes": ["The slopes leave out spin–orbit coupling, which can change them.", "The remaining notes are on the crystal's structure and ground state.", "Without spin–orbit coupling, a narrow gap in r²SCAN+rVV10 of a compound of Sb, Te, Hg or Tl can be too wide as well as too narrow.", "With spin–orbit coupling a gap in r²SCAN+rVV10 is usually too narrow, so it needn't be nearer the real one than the gap without."], "caution": "Some of these results are doubtful; see the notes after them.", "values": {"gap_slope_with_pressure_meV_per_GPa": -46.3, "gap_slope_with_log_volume_eV": 2.31, "least_direct_gap_slope_with_log_volume_eV": 1.14, "hydrostatic_bulk_modulus_GPa": 49.9}, "structure": {"cell": {"a": 4.325, "b": 14.495, "c": 10.779}, "sites": [["Sr", "4c", 0, 0.2606, 0.25], ["Y", "4a", 0, 0, 0], ["Au", "4c", 0, 0.5267, 0.25], ["Te", "8f", 0, 0.3523, 0.5553], ["Se", "4c", 0, 0.9185, 0.25]], "relaxed_in": "r²SCAN+rVV10", "starting_structure": "a calculated one from the Open Quantum Materials Database"}, "ground_state": {"method": "r²SCAN+rVV10", "program": "dft", "energy_above_hull_meV_per_atom": 63, "band_gap_eV": 1.02, "band_gap_with_spin_orbit_eV": 0.92, "magnetic_order": "none"}, "notes_on_the_results": {"notes": ["With 2% less and more volume (steps of 0.02 in ln V), and the shape and atoms relaxed, the pressure changes by +1.04 and −0.95 GPa, which is a bulk modulus of 49.9 GPa. Each 1% of volume changes a by 0.32%, b by 0.37% and c by 0.31%.", "The r²SCAN+rVV10 gap changes by −47 meV when squeezed and by +46 meV when stretched, so dE/d ln V is 2.31 eV and dE/dP is −46.3 meV per GPa.", "The least direct gap changes by −25 meV when squeezed and by +20 meV when stretched, so its dE/d ln V is 1.14 eV and its dE/dP is −22.7 meV per GPa.", "Its elastic constants didn't settle whether the structure is mechanically stable, and these results are for it with its symmetry kept."]}, "run_times": {"this_property": ["r²SCAN+rVV10 relaxation in a fixed cell, 6 runs (12 atoms, 120 k-points): from 6 s (1 step) to 53 s (5 steps) on 16 vCPUs, summing to 1.7 min.", "r²SCAN+rVV10 single point with band energies, 3 runs (12 atoms, bands at 54 k-points): from 6 s (80 k-points) to 10 s (48 k-points) on 16 vCPUs, summing to 22 s.", "Together these used 33 vCPU-minutes."]}}